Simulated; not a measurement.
{"formula": "SrLa2WO7", "space_group": "P2_1/c", "property": "infrared spectrum", "method": {"name": "r²SCAN, from the harmonic vibrations at Γ and the Born charges", "program": "dft", "known_error": "In our tests of r²SCAN on 200 measured infrared and Raman lines of 41 crystals, half of the frequencies were within 1.6% and nine in ten within 7%, soft ones worst, but no intensity was compared with a measurement."}, "notes": ["By symmetry, the optical modes are 33Ag + 33Bg, seen in Raman spectra alone; and 32Au + 31Bu, seen in infrared spectra alone.", "Only a few kinds of bond are examined in naming a mode's motion, so it may also stretch others.", "The lines are at their harmonic, transverse frequencies. Stability away from Γ wasn't calculated. Intensities are areas, averaged over directions and for a mole of the formula as it's written. A relative one has the largest as 100, and is null where symmetry forbids the line. Brackets give the direction of the field that is absorbed. Only the main shares of the kinetic energy are given.", "The values leave out spin–orbit coupling.", "The remaining notes are on the crystal's structure and ground state.", "In a wide-gap oxide of Ti, V, Nb, Ta, Mo or W, the gap in r²SCAN is typically 0 to 15% below the measured edge of absorption, by our tests."], "values": {"infrared_active_lines": 63, "strongest_line_cm-1": 309, "its_intensity_km_per_mol": 1898, "total_intensity_km_per_mol": 11833, "highest_polar_longitudinal_frequency_cm-1": 795, "lines": [{"frequency_cm-1": 54, "symmetry": "Ag", "relative_intensity": null, "raman_active": true, "kinetic_energy": "Sr 35%, W 34%, La 18%"}, {"frequency_cm-1": 60, "symmetry": "Bu (⊥ b)", "relative_intensity": 1, "raman_active": false, "kinetic_energy": "La 39%, Sr 31%, W 21%"}, {"frequency_cm-1": 64, "symmetry": "Au (∥ b)", "relative_intensity": 2, "raman_active": false, "kinetic_energy": "Sr 42%, La 28%, W 20%"}, {"frequency_cm-1": 65, "symmetry": "Ag", "relative_intensity": null, "raman_active": true, "kinetic_energy": "La 38%, W 37%, Sr 18%"}, {"frequency_cm-1": 68, "symmetry": "Bg", "relative_intensity": null, "raman_active": true, "kinetic_energy": "W 35%, La 28%, Sr 24%"}, {"frequency_cm-1": 77, "symmetry": "Bg", "relative_intensity": null, "raman_active": true, "kinetic_energy": "Sr 43%, W 32%"}, {"frequency_cm-1": 85, "symmetry": "Au (∥ b)", "relative_intensity": 2, "raman_active": false, "kinetic_energy": "La 53%, Sr 28%"}, {"frequency_cm-1": 86, "symmetry": "Bu (⊥ b)", "relative_intensity": 0, "raman_active": false, "kinetic_energy": "Sr 64%, La 24%"}, {"frequency_cm-1": 87, "symmetry": "Bg", "relative_intensity": null, "raman_active": true, "kinetic_energy": "Sr 36%, La 26%, O 21%"}, {"frequency_cm-1": 98, "symmetry": "Au (∥ b)", "relative_intensity": 0, "raman_active": false, "kinetic_energy": "La 39%, W 38%, Sr 16%"}, {"frequency_cm-1": 98, "symmetry": "Ag", "relative_intensity": null, "raman_active": true, "kinetic_energy": "Sr 36%, La 28%, O 20%"}, {"frequency_cm-1": 101, "symmetry": "Bu (⊥ b)", "relative_intensity": 3, "raman_active": false, "kinetic_energy": "La 52%, W 25%"}, {"frequency_cm-1": 103, "symmetry": "Au (∥ b)", "relative_intensity": 0, "raman_active": false, "kinetic_energy": "La 46%, Sr 39%"}, {"frequency_cm-1": 103, "symmetry": "Ag", "relative_intensity": null, "raman_active": true, "kinetic_energy": "La 69%"}, {"frequency_cm-1": 106, "symmetry": "Bu (⊥ b)", "relative_intensity": 0, "raman_active": false, "kinetic_energy": "Sr 40%, La 33%, O 20%"}, {"frequency_cm-1": 106, "symmetry": "Bg", "relative_intensity": null, "raman_active": true, "kinetic_energy": "La 47%, W 24%, Sr 19%"}, {"frequency_cm-1": 109, "symmetry": "Bu (⊥ b)", "relative_intensity": 6, "raman_active": false, "kinetic_energy": "La 54%, O 28%"}, {"frequency_cm-1": 113, "symmetry": "Ag", "relative_intensity": null, "raman_active": true, "kinetic_energy": "La 35%, Sr 34%, W 25%"}, {"frequency_cm-1": 116, "symmetry": "Au (∥ b)", "relative_intensity": 0, "raman_active": false, "kinetic_energy": "La 74%, Sr 16%"}, {"frequency_cm-1": 117, "symmetry": "Bg", "relative_intensity": null, "raman_active": true, "kinetic_energy": "La 66%"}, {"frequency_cm-1": 118, "symmetry": "Bg", "relative_intensity": null, "raman_active": true, "kinetic_energy": "Sr 42%, La 35%, O 18%"}, {"frequency_cm-1": 122, "symmetry": "Ag", "relative_intensity": null, "raman_active": true, "kinetic_energy": "La 67%"}, {"frequency_cm-1": 124, "symmetry": "Au (∥ b)", "relative_intensity": 0, "raman_active": false, "kinetic_energy": "Sr 55%, La 29%"}, {"frequency_cm-1": 126, "symmetry": "Bu (⊥ b)", "relative_intensity": 2, "raman_active": false, "kinetic_energy": "La 69%, Sr 16%"}, {"frequency_cm-1": 128, "symmetry": "Ag", "relative_intensity": null, "raman_active": true, "kinetic_energy": "La 82%"}, {"frequency_cm-1": 130, "symmetry": "Bu (⊥ b)", "relative_intensity": 12, "raman_active": false, "kinetic_energy": "O 37%, La 26%, W 23%"}, {"frequency_cm-1": 131, "symmetry": "Bg", "relative_intensity": null, "raman_active": true, "kinetic_energy": "La 65%, O 27%"}, {"frequency_cm-1": 133, "symmetry": "Au (∥ b)", "relative_intensity": 23, "raman_active": false, "kinetic_energy": "La 45%, O 26%, W 20%"}, {"frequency_cm-1": 136, "symmetry": "Bg", "relative_intensity": null, "raman_active": true, "kinetic_energy": "La 50%, W 28%"}, {"frequency_cm-1": 139, "symmetry": "Ag", "relative_intensity": null, "raman_active": true, "kinetic_energy": "Sr 52%, La 34%"}, {"frequency_cm-1": 140, "symmetry": "Bg", "relative_intensity": null, "raman_active": true, "kinetic_energy": "La 69%"}, {"frequency_cm-1": 141, "symmetry": "Ag", "relative_intensity": null, "raman_active": true, "kinetic_energy": "Sr 35%, La 28%, O 25%"}, {"frequency_cm-1": 146, "symmetry": "Au (∥ b)", "relative_intensity": 3, "raman_active": false, "kinetic_energy": "La 31%, O 28%, W 21%"}, {"frequency_cm-1": 150, "symmetry": "Bu (⊥ b)", "relative_intensity": 9, "raman_active": false, "kinetic_energy": "La 55%, W 26%"}, {"frequency_cm-1": 153, "symmetry": "Ag", "relative_intensity": null, "raman_active": true, "kinetic_energy": "La 52%, W 23%, O 19%"}, {"frequency_cm-1": 158, "symmetry": "Bg", "relative_intensity": null, "raman_active": true, "kinetic_energy": "Sr 31%, W 28%, O 23%"}, {"frequency_cm-1": 158, "symmetry": "Au (∥ b)", "relative_intensity": 0, "raman_active": false, "kinetic_energy": "W 32%, La 26%, Sr 25%"}, {"frequency_cm-1": 170, "symmetry": "Ag", "relative_intensity": null, "raman_active": true, "kinetic_energy": "O 34%, Sr 27%, W 24%"}, {"frequency_cm-1": 170, "symmetry": "Bu (⊥ b)", "relative_intensity": 6, "raman_active": false, "kinetic_energy": "La 50%, O 33%"}, {"frequency_cm-1": 170, "symmetry": "Au (∥ b)", "relative_intensity": 3, "raman_active": false, "kinetic_energy": "La 58%, O 17%"}, {"frequency_cm-1": 172, "symmetry": "Bu (⊥ b)", "relative_intensity": 25, "raman_active": false, "kinetic_energy": "Sr 45%, La 26%, O 17%"}, {"frequency_cm-1": 175, "symmetry": "Bg", "relative_intensity": null, "raman_active": true, "kinetic_energy": "O 55%, Sr 21%, La 16%"}, {"frequency_cm-1": 179, "symmetry": "Au (∥ b)", "relative_intensity": 4, "raman_active": false, "kinetic_energy": "La 86%"}, {"frequency_cm-1": 182, "symmetry": "Bg", "relative_intensity": null, "raman_active": true, "kinetic_energy": "La 34%, O 34%, Sr 26%"}, {"frequency_cm-1": 188, "symmetry": "Bu (⊥ b)", "relative_intensity": 0, "raman_active": false, "kinetic_energy": "O 44%, La 35%, Sr 16%"}, {"frequency_cm-1": 195, "symmetry": "Ag", "relative_intensity": null, "raman_active": true, "kinetic_energy": "O 68%, La 19%", "motion": "turns WO₆ groups"}, {"frequency_cm-1": 198, "symmetry": "Bg", "relative_intensity": null, "raman_active": true, "kinetic_energy": "La 69%, O 21%"}, {"frequency_cm-1": 203, "symmetry": "Bu (⊥ b)", "relative_intensity": 6, "raman_active": false, "kinetic_energy": "O 74%", "motion": "turns WO₆ groups"}, {"frequency_cm-1": 205, "symmetry": "Bg", "relative_intensity": null, "raman_active": true, "kinetic_energy": "O 53%, La 32%"}, {"frequency_cm-1": 207, "symmetry": "Ag", "relative_intensity": null, "raman_active": true, "kinetic_energy": "La 52%, O 45%"}, {"frequency_cm-1": 211, "symmetry": "Au (∥ b)", "relative_intensity": 0, "raman_active": false, "kinetic_energy": "O 79%", "motion": "turns WO₆ groups"}, {"frequency_cm-1": 212, "symmetry": "Au (∥ b)", "relative_intensity": 0, "raman_active": false, "kinetic_energy": "O 84%", "motion": "turns WO₆ groups"}, {"frequency_cm-1": 216, "symmetry": "Ag", "relative_intensity": null, "raman_active": true, "kinetic_energy": "O 71%, La 20%"}, {"frequency_cm-1": 229, "symmetry": "Au (∥ b)", "relative_intensity": 0, "raman_active": false, "kinetic_energy": "O 92%", "motion": "turns WO₆ groups"}, {"frequency_cm-1": 235, "symmetry": "Ag", "relative_intensity": null, "raman_active": true, "kinetic_energy": "O 86%", "motion": "turns WO₆ groups"}, {"frequency_cm-1": 243, "symmetry": "Bu (⊥ b)", "relative_intensity": 7, "raman_active": false, "kinetic_energy": "O 90%", "motion": "turns WO₆ groups"}, {"frequency_cm-1": 245, "symmetry": "Bg", "relative_intensity": null, "raman_active": true, "kinetic_energy": "O 92%", "motion": "turns WO₆ groups"}, {"frequency_cm-1": 250, "symmetry": "Ag", "relative_intensity": null, "raman_active": true, "kinetic_energy": "O 77%, La 19%", "motion": "bends WO₆ groups"}, {"frequency_cm-1": 251, "symmetry": "Bg", "relative_intensity": null, "raman_active": true, "kinetic_energy": "O 95%", "motion": "bends WO₆ groups"}, {"frequency_cm-1": 262, "symmetry": "Au (∥ b)", "relative_intensity": 2, "raman_active": false, "kinetic_energy": "O 94%", "motion": "bends WO₆ groups"}, {"frequency_cm-1": 265, "symmetry": "Bu (⊥ b)", "relative_intensity": 0, "raman_active": false, "kinetic_energy": "O 98%", "motion": "bends WO₆ groups"}, {"frequency_cm-1": 273, "symmetry": "Bg", "relative_intensity": null, "raman_active": true, "kinetic_energy": "O 96%", "motion": "bends WO₆ groups"}, {"frequency_cm-1": 274, "symmetry": "Ag", "relative_intensity": null, "raman_active": true, "kinetic_energy": "O 89%", "motion": "bends WO₆ groups"}, {"frequency_cm-1": 283, "symmetry": "Au (∥ b)", "relative_intensity": 12, "raman_active": false, "kinetic_energy": "O 90%", "motion": "bends WO₆ groups"}, {"frequency_cm-1": 284, "symmetry": "Ag", "relative_intensity": null, "raman_active": true, "kinetic_energy": "O 93%", "motion": "bends WO₆ groups"}, {"frequency_cm-1": 287, "symmetry": "Bu (⊥ b)", "relative_intensity": 0, "raman_active": false, "kinetic_energy": "O 90%", "motion": "bends WO₆ groups"}, {"frequency_cm-1": 289, "symmetry": "Au (∥ b)", "relative_intensity": 61, "raman_active": false, "kinetic_energy": "O 78%, W 20%", "motion": "bends WO₆ groups"}, {"frequency_cm-1": 292, "symmetry": "Bg", "relative_intensity": null, "raman_active": true, "kinetic_energy": "O 89%", "motion": "bends WO₆ groups"}, {"frequency_cm-1": 302, "symmetry": "Ag", "relative_intensity": null, "raman_active": true, "kinetic_energy": "O 73%, W 23%", "motion": "bends WO₆ groups"}, {"frequency_cm-1": 304, "symmetry": "Au (∥ b)", "relative_intensity": 10, "raman_active": false, "kinetic_energy": "O 92%", "motion": "bends WO₆ groups"}, {"frequency_cm-1": 309, "symmetry": "Bu (⊥ b)", "relative_intensity": 100, "raman_active": false, "kinetic_energy": "O 76%, W 18%", "motion": "stretches La–O"}, {"frequency_cm-1": 311, "symmetry": "Bu (⊥ b)", "relative_intensity": 35, "raman_active": false, "kinetic_energy": "O 87%", "motion": "bends WO₆ groups"}, {"frequency_cm-1": 320, "symmetry": "Ag", "relative_intensity": null, "raman_active": true, "kinetic_energy": "O 98%", "motion": "stretches La–O"}, {"frequency_cm-1": 324, "symmetry": "Bu (⊥ b)", "relative_intensity": 59, "raman_active": false, "kinetic_energy": "O 78%, W 19%", "motion": "bends WO₆ groups"}, {"frequency_cm-1": 324, "symmetry": "Bg", "relative_intensity": null, "raman_active": true, "kinetic_energy": "O 93%", "motion": "stretches La–O"}, {"frequency_cm-1": 328, "symmetry": "Au (∥ b)", "relative_intensity": 6, "raman_active": false, "kinetic_energy": "O 89%", "motion": "stretches La–O"}, {"frequency_cm-1": 333, "symmetry": "Bg", "relative_intensity": null, "raman_active": true, "kinetic_energy": "O 85%", "motion": "stretches La–O"}, {"frequency_cm-1": 337, "symmetry": "Bu (⊥ b)", "relative_intensity": 14, "raman_active": false, "kinetic_energy": "O 91%", "motion": "stretches La–O"}, {"frequency_cm-1": 348, "symmetry": "Au (∥ b)", "relative_intensity": 0, "raman_active": false, "kinetic_energy": "O 89%", "motion": "bends WO₆ groups"}, {"frequency_cm-1": 350, "symmetry": "Bg", "relative_intensity": null, "raman_active": true, "kinetic_energy": "O 73%, W 23%", "motion": "bends WO₆ groups"}, {"frequency_cm-1": 351, "symmetry": "Bu (⊥ b)", "relative_intensity": 7, "raman_active": false, "kinetic_energy": "O 77%, W 17%", "motion": "bends WO₆ groups"}, {"frequency_cm-1": 355, "symmetry": "Au (∥ b)", "relative_intensity": 13, "raman_active": false, "kinetic_energy": "O 91%", "motion": "stretches La–O"}, {"frequency_cm-1": 356, "symmetry": "Ag", "relative_intensity": null, "raman_active": true, "kinetic_energy": "O 91%", "motion": "stretches La–O"}, {"frequency_cm-1": 373, "symmetry": "Ag", "relative_intensity": null, "raman_active": true, "kinetic_energy": "O 88%", "motion": "stretches La–O"}, {"frequency_cm-1": 374, "symmetry": "Bg", "relative_intensity": null, "raman_active": true, "kinetic_energy": "O 95%", "motion": "stretches La–O"}, {"frequency_cm-1": 379, "symmetry": "Bu (⊥ b)", "relative_intensity": 7, "raman_active": false, "kinetic_energy": "O 95%", "motion": "stretches La–O"}, {"frequency_cm-1": 398, "symmetry": "Bu (⊥ b)", "relative_intensity": 0, "raman_active": false, "kinetic_energy": "O 96%", "motion": "bends WO₆ groups"}, {"frequency_cm-1": 407, "symmetry": "Au (∥ b)", "relative_intensity": 6, "raman_active": false, "kinetic_energy": "O 99%", "motion": "bends WO₆ groups"}, {"frequency_cm-1": 409, "symmetry": "Ag", "relative_intensity": null, "raman_active": true, "kinetic_energy": "O 98%", "motion": "bends WO₆ groups"}, {"frequency_cm-1": 418, "symmetry": "Bg", "relative_intensity": null, "raman_active": true, "kinetic_energy": "O 96%", "motion": "bends WO₆ groups"}, {"frequency_cm-1": 422, "symmetry": "Au (∥ b)", "relative_intensity": 2, "raman_active": false, "kinetic_energy": "O 97%", "motion": "bends WO₆ groups"}, {"frequency_cm-1": 423, "symmetry": "Ag", "relative_intensity": null, "raman_active": true, "kinetic_energy": "O 96%", "motion": "bends WO₆ groups"}, {"frequency_cm-1": 428, "symmetry": "Bg", "relative_intensity": null, "raman_active": true, "kinetic_energy": "O 99%", "motion": "bends WO₆ groups"}, {"frequency_cm-1": 433, "symmetry": "Ag", "relative_intensity": null, "raman_active": true, "kinetic_energy": "O 98%", "motion": "bends WO₆ groups"}, {"frequency_cm-1": 433, "symmetry": "Bu (⊥ b)", "relative_intensity": 5, "raman_active": false, "kinetic_energy": "O 99%", "motion": "bends WO₆ groups"}, {"frequency_cm-1": 435, "symmetry": "Au (∥ b)", "relative_intensity": 5, "raman_active": false, "kinetic_energy": "O 97%", "motion": "bends WO₆ groups"}, {"frequency_cm-1": 449, "symmetry": "Ag", "relative_intensity": null, "raman_active": true, "kinetic_energy": "O 98%", "motion": "bends WO₆ groups"}, {"frequency_cm-1": 449, "symmetry": "Bg", "relative_intensity": null, "raman_active": true, "kinetic_energy": "O 97%", "motion": "bends WO₆ groups"}, {"frequency_cm-1": 453, "symmetry": "Bu (⊥ b)", "relative_intensity": 0, "raman_active": false, "kinetic_energy": "O 98%", "motion": "bends WO₆ groups"}, {"frequency_cm-1": 462, "symmetry": "Au (∥ b)", "relative_intensity": 0, "raman_active": false, "kinetic_energy": "O 99%", "motion": "bends WO₆ groups"}, {"frequency_cm-1": 470, "symmetry": "Au (∥ b)", "relative_intensity": 0, "raman_active": false, "kinetic_energy": "O 99%", "motion": "bends WO₆ groups"}, {"frequency_cm-1": 482, "symmetry": "Bg", "relative_intensity": null, "raman_active": true, "kinetic_energy": "O 97%", "motion": "bends WO₆ groups"}, {"frequency_cm-1": 492, "symmetry": "Bg", "relative_intensity": null, "raman_active": true, "kinetic_energy": "O 98%", "motion": "stretches W–O antisymmetrically"}, {"frequency_cm-1": 493, "symmetry": "Bu (⊥ b)", "relative_intensity": 18, "raman_active": false, "kinetic_energy": "O 98%", "motion": "stretches W–O antisymmetrically"}, {"frequency_cm-1": 494, "symmetry": "Ag", "relative_intensity": null, "raman_active": true, "kinetic_energy": "O 98%"}, {"frequency_cm-1": 510, "symmetry": "Ag", "relative_intensity": null, "raman_active": true, "kinetic_energy": "O 99%", "motion": "stretches La–O"}, {"frequency_cm-1": 512, "symmetry": "Bg", "relative_intensity": null, "raman_active": true, "kinetic_energy": "O 98%", "motion": "stretches La–O"}, {"frequency_cm-1": 518, "symmetry": "Bu (⊥ b)", "relative_intensity": 10, "raman_active": false, "kinetic_energy": "O 99%", "motion": "stretches La–O"}, {"frequency_cm-1": 523, "symmetry": "Au (∥ b)", "relative_intensity": 0, "raman_active": false, "kinetic_energy": "O 99%", "motion": "stretches W–O antisymmetrically"}, {"frequency_cm-1": 541, "symmetry": "Bg", "relative_intensity": null, "raman_active": true, "kinetic_energy": "O 98%", "motion": "stretches W–O antisymmetrically"}, {"frequency_cm-1": 544, "symmetry": "Bu (⊥ b)", "relative_intensity": 0, "raman_active": false, "kinetic_energy": "O 99%", "motion": "stretches W–O antisymmetrically"}, {"frequency_cm-1": 548, "symmetry": "Ag", "relative_intensity": null, "raman_active": true, "kinetic_energy": "O 99%", "motion": "stretches La–O"}, {"frequency_cm-1": 550, "symmetry": "Au (∥ b)", "relative_intensity": 39, "raman_active": false, "kinetic_energy": "O 97%", "motion": "stretches W–O antisymmetrically"}, {"frequency_cm-1": 553, "symmetry": "Bu (⊥ b)", "relative_intensity": 40, "raman_active": false, "kinetic_energy": "O 97%", "motion": "stretches W–O antisymmetrically"}, {"frequency_cm-1": 560, "symmetry": "Bg", "relative_intensity": null, "raman_active": true, "kinetic_energy": "O 97%", "motion": "stretches W–O antisymmetrically"}, {"frequency_cm-1": 561, "symmetry": "Ag", "relative_intensity": null, "raman_active": true, "kinetic_energy": "O 95%", "motion": "stretches W–O antisymmetrically"}, {"frequency_cm-1": 576, "symmetry": "Au (∥ b)", "relative_intensity": 0, "raman_active": false, "kinetic_energy": "O 96%", "motion": "stretches W–O antisymmetrically"}, {"frequency_cm-1": 597, "symmetry": "Ag", "relative_intensity": null, "raman_active": true, "kinetic_energy": "O 93%", "motion": "stretches W–O antisymmetrically"}, {"frequency_cm-1": 597, "symmetry": "Au (∥ b)", "relative_intensity": 2, "raman_active": false, "kinetic_energy": "O 93%", "motion": "stretches W–O antisymmetrically"}, {"frequency_cm-1": 606, "symmetry": "Bu (⊥ b)", "relative_intensity": 28, "raman_active": false, "kinetic_energy": "O 95%", "motion": "stretches W–O antisymmetrically"}, {"frequency_cm-1": 620, "symmetry": "Ag", "relative_intensity": null, "raman_active": true, "kinetic_energy": "O 94%", "motion": "stretches W–O antisymmetrically"}, {"frequency_cm-1": 635, "symmetry": "Bg", "relative_intensity": null, "raman_active": true, "kinetic_energy": "O 97%", "motion": "stretches W–O antisymmetrically"}, {"frequency_cm-1": 667, "symmetry": "Au (∥ b)", "relative_intensity": 3, "raman_active": false, "kinetic_energy": "O 92%", "motion": "stretches W–O antisymmetrically"}, {"frequency_cm-1": 678, "symmetry": "Bu (⊥ b)", "relative_intensity": 14, "raman_active": false, "kinetic_energy": "O 97%", "motion": "stretches W–O antisymmetrically"}, {"frequency_cm-1": 701, "symmetry": "Bg", "relative_intensity": null, "raman_active": true, "kinetic_energy": "O 92%", "motion": "stretches W–O antisymmetrically"}, {"frequency_cm-1": 785, "symmetry": "Bu (⊥ b)", "relative_intensity": 4, "raman_active": false, "kinetic_energy": "O 100%", "motion": "stretches W–O symmetrically"}, {"frequency_cm-1": 788, "symmetry": "Bg", "relative_intensity": null, "raman_active": true, "kinetic_energy": "O 99%", "motion": "stretches W–O symmetrically"}, {"frequency_cm-1": 790, "symmetry": "Ag", "relative_intensity": null, "raman_active": true, "kinetic_energy": "O 100%", "motion": "stretches W–O symmetrically"}, {"frequency_cm-1": 794, "symmetry": "Au (∥ b)", "relative_intensity": 0, "raman_active": false, "kinetic_energy": "O 99%", "motion": "stretches W–O symmetrically"}]}, "structure": {"cell": {"a": 8.849, "b": 5.786, "c": 12.675, "beta": 105.13}, "sites": [["Sr", "4e", 0.011, 0.0142, 0.365], ["La", "4e", 0.2991, 0.515, 0.4173], ["La", "4e", 0.4297, 0.014, 0.6306], ["W", "4e", 0.212, 0.0382, 0.1646], ["O", "4e", 0.0009, 0.5538, 0.3353], ["O", "4e", 0.1809, 0.2441, 0.0359], ["O", "4e", 0.1941, 0.7266, 0.5748], ["O", "4e", 0.2412, 0.1584, 0.7412], ["O", "4e", 0.259, 0.6139, 0.8022], ["O", "4e", 0.4359, 0.0533, 0.178], ["O", "4e", 0.4951, 0.2411, 0.4896]], "relaxed_in": "r²SCAN", "starting_structure": "a calculated one from the Materials Project"}, "ground_state": {"method": "r²SCAN", "program": "dft", "energy_above_hull_meV_per_atom": 0, "magnetic_order": "none"}, "notes_on_the_results": {"notes": ["The Born charges, as means over directions and each element's atoms, are 2.68 for Sr, 4.29 for La, 6.92 for W and −2.60 for O. A line's dipole needn't follow from the mean Born charges, since their principal values run from 3.41 to 5.13 for La and from −4.65 to −1.39 for O."]}, "run_times": {"this_property": ["r²SCAN DFPT Γ-point phonons, permittivity and Born charges with their ground state (44 atoms, 18 k-points, further k-points of its own for the field's response): 2.7 min on 16 vCPUs (AMD EPYC)."]}}